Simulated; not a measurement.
{"film": "amorphous In–Ga–Mg oxide (In:Ga:Mg = 1:1:1)", "defect": "one H in an oxygen vacancy", "series": "Single H atoms in oxygen vacancies in amorphous In–Ga–Mg oxide (In:Ga:Mg = 1:1:1), from site to site", "method": "Plane-wave PAW DFT in our DFT code, at the one k-point (¼, ¼, ¼) and at the film's own fixed lattice. r²SCAN found the structures, with the middle of a smooth cutoff at 330 eV in the searches and then at 540 eV. HSE06, DD-PBE0 and HISS are single points at those structures, at 510 eV. DD-PBE0 has 1/ε∞ = 0.3 of exact exchange, by the film's calculated ε∞, and HISS is a double range-separated hybrid. An even number of electrons was relaxed without spin, and then tested for a lower magnetic state in r²SCAN, but in the hybrids only at saddles with a narrow gap. \"HSE06, relaxed\" is no single point, but has each structure converged again in HSE06. At each charge DFT relaxed starting structures about the site, and for a full shell that stayed there a learned potential proposed more. The lowest form at the site was taken, which needn't be the lowest in the cell. Where hops were searched, it then settled, step by step, into any lower minimum that it reaches with its electrons kept, either over less than 0.2 eV or, if that minimum is no hop away, by a way no higher than its lowest hop. Values are for the settled form unless they say otherwise. Only forms with the H on metal were searched, and a hydroxyl beside trapped electrons may lie lower, as one did by 1.1 eV in r²SCAN in a cell of amorphous SnO₂. Further electrons count as the defect's if a metal within 4.2 Å of the H has a good share of them, so their trap may be a new bond beside it. Some starts at −1 moved metals, an O or the H by 1 to 3 Å to make room for one, and how fast such a form arises is unknown. The learned potential followed up only the first round of those starts, and only where that gave a new or lower form. A formation energy has the Fermi level at the conduction edge, counts O from ½O₂ and H from ½H₂ at rest, and has Kumagai and Oba's correction for a charge's images. A level (q/q′) is the Fermi level at which those charges tie. Levels are counted from the same method's conduction edge in the perfect cell, with its atoms at rest, so a negative one is in the gap and a positive one in the band. That edge is at Γ, from a 2×2×2 mesh. Electrons that spread over more than a quarter of the atoms are the band's, and give no value. Atoms' shares and charges, lengths and harmonic wavenumbers are r²SCAN's. A free energy adds the ideal gas and three modes for each atom that comes or goes, and no other change in the film's vibrations or edges. To see whether the glass itself had relaxed, each full shell's form was undone, with any missing O put back in the best of up to 25 holes. A form one hop away wasn't, and may include such a gain. It's the end of one of the lowest few hops, and others may end lower. A metal counts as bonded to O and to H within 2.65 and 2.45 Å for In, 2.35 and 2.2 Å for Ga and 2.65 and 2.45 Å for Mg. A bond to O is broken or made if it passes that by 0.15 Å on both sides. Coordinates are in Å from the O, the vacant site, the H or the middle of two H.", "film's_making": "The film is modelled by 6 cubic and periodic cells of 154 atoms, with no surface and no hydrogen of their own. They're fully oxidised (In at +3, Ga at +3, Mg at +2), so no cation dopes them, and they have no carriers. A learned potential cooled each from a melt, at 30 K/ps from 1,900 to 700 K, at no pressure. Its cations began mixed at random, and cells so small can't show whether they would separate. r²SCAN relaxed the cells to zero pressure, though a cube keeps a shear stress, mostly of 1 to 2 GPa, and aged them: it put a vacancy (neutral, and +2) or a proton at each O, or a hydride beside each metal atom, relaxed, undid that and relaxed again, and kept forms that were over 0.04 eV lower with no O–O or metal–metal bond. A wider search can still find lower ones. A sputtered or ALD film isn't made so, and its structure may differ.", "known_errors": "A random sample of defects was repeated, across some tens of amorphous oxides of In or Sn with various other cations. At the same structures, 34 r²SCAN levels differed in VASP by 0.03 eV, and 70 formation energies by 0.05 (root mean squares; 2 and 4% of the gap). From each method's conduction edge, 136 levels lay on average 0.53 eV higher in r²SCAN than in the RPA with G₀W₀'s edge, and 0.38 higher in HSE06 (20 and 14% of G₀W₀'s gap). DD-PBE0's and HISS's differed from the RPA's by 2 and 4% of it (root mean squares), though their gaps are 19 and 23% wider. None of those was a one-electron level, or that of a hydroxyl's own search. The following tests are of the same methods in amorphous In–Ga–Zn oxides, and not in this film. At 34 sites r²SCAN's search was repeated with twice the effort and another seed. Of their 60 forms, 49 kept their energy within 0.05 eV. Seven came out lower, by up to 0.4 eV (about 30% of r²SCAN's gap), and four higher, by up to 0.75. Forms in five compositions were relaxed again in cells eight times as large, in r²SCAN at the lower cutoff and with no new search. Some bare vacancies then gave their electrons to the band, and fell by 0.4 to 1.5 eV (30% of r²SCAN's gap or more), so the small cell can hold forms that a film wouldn't. They were all three neutral ones whose filled level lay within 0.3 eV of the conduction edge, three of 13 from there to 0.7, and seven of nine at +1 within 0.6, but none of 13 deeper forms. With electrons kept at the defect, 39 levels moved by 0.05 eV (root mean square; 4% of that gap), and 81 formation energies by 0.06, but 20 others, in which more than five atoms move over 0.5 Å, by 0.18 (15%). Those tests were made before starts that rearrange the film were added at −1. With about twice the starts, that form's energy then stayed within 0.05 eV at 11 of 16 sites, fell at two, by up to 0.7 eV (about half of r²SCAN's gap), and rose at three, by up to 0.5. In cells eight times as large, 20 forms with two electrons trapped beside one H were relaxed again too. Five of the nine whose filled level lay over r²SCAN's conduction edge or within 0.3 eV of it gave them to the band, but none of 11 deeper ones. With their electrons kept, their levels moved by 0.05 eV (root mean square; 3% of r²SCAN's gap).", "lab_check": "Nothing that this method gives for defects in this film has been checked against measurements. Against six measured amorphous oxides with Sn or Mg, HSE06's gaps were on average 31% too narrow, and HISS's and DD-PBE0's 12 and 15% off (root mean squares). What follows is of the same method in oxides of In, Ga and Zn alone. We found no measured thermodynamic level or formation energy of this defect in an amorphous film, so those and their trends with composition are unchecked. In crystalline ZnO, r²SCAN makes H on an O site a shallow donor, as is observed. Five of hydrogen's harmonic wavenumbers in crystalline ZnO and In₂O₃ were 5.3% from measured ones in r²SCAN (root mean square, with the stretches' anharmonicity taken out), which just misses our bar of 5%. This defect's two were 8% low and 5% high. HSE06's gap of amorphous InGaZnO₄ is 21% under measured ones, and DD-PBE0's and HISS's are 8 to 9% over.", "cell": {"atoms": "In22 Ga22 Mg22 O88", "side_Å": 12.42, "film's_density_g/cm³": 5.2}, "site": "cell 6, site 140 (In2Mg), an O that was chosen at random, apart from its cell's others", "that_O_in_the_perfect_film": {"its_metals_(and_how_many_O_each_has)": "Mg at 2.04 Å (5 O), In at 2.04 Å (5 O), In at 2.12 Å (5 O)", "Bader_charge_e": -1.36, "electron's_potential_energy_over_the_mean_at_O_eV": 0.23, "atoms_within_3.5_Å_xyz": "O 0.00 0.00 0.00; Mg -0.99 -1.74 -0.37; In -1.33 1.37 0.72; In 2.01 0.53 -0.43; O 2.38 0.42 1.66; O -0.28 -1.64 -2.48; O 1.59 1.21 -2.37; Ga 1.07 0.78 2.88; O -0.40 1.86 2.64; O -2.78 0.33 1.73; O -1.40 -2.56 1.54; O -2.91 -1.70 -0.61; O -2.71 1.95 -0.81"}, "cell's_gap_eV": {"r²SCAN": 1.78, "HSE06": 2.81, "DD-PBE0": 3.99, "HISS": 3.75, "HSE06, relaxed": 2.9}, "calculated_static_permittivity_in_the_correction": 12.0, "charges": [{"charge": "+1", "starting_structures": "29", "hydrogen_is": "H on metal", "hydrogen": [{"nearest_O_Å": 2.807, "its_metals": "In at 1.80 Å (4 O), In at 2.40 Å (4 O)", "Bader_charge_e": -0.46}], "from_the_chosen_site_Å": 0.38, "film's_change": {"furthest_move": "Mg by 0.32 Å"}, "atoms_within_3.5_Å_xyz": "H 0.00 0.00 0.00; In -1.22 1.03 0.83; In 2.34 0.34 -0.38; Mg -1.05 -2.35 -0.27; O 2.28 -0.01 1.64; O 1.60 0.80 -2.24; O -0.27 -2.02 -2.24; O -2.60 1.61 -0.68; O -0.31 1.52 2.76; O -2.64 -0.01 1.85; Ga 1.16 0.47 3.02", "H's_wavenumbers_cm⁻¹": [1498, 616, 486], "formation_energy_eV": {"r²SCAN": 3.67, "HSE06": 3.65, "DD-PBE0": 4.14, "HISS": 4.16, "HSE06, relaxed": 3.68}, "of_which_the_images'_correction_in_r²SCAN_eV": 0.13, "a_lower_form_one_hop_away": {"hop": "from H on metal to a hydroxyl", "barrier_in_r²SCAN_eV": 1.06, "formation_energy_eV": {"r²SCAN": 2.89, "HSE06": 2.8, "DD-PBE0": 3.32, "HISS": 3.42, "HSE06, relaxed": 2.84}}, "to_add_for_a_free_energy_eV": {"for its O, against 0.2 bar of O₂": {"100 °C": -0.38}, "for its H, against 0.05 bar of H₂": {"100 °C": 0.27, "250 °C": 0.39}, "note": "Those two gases can't be in equilibrium together. In H₂, water sets a far lower potential for O, which wasn't calculated."}}, {"charge": "0", "starting_structures": "11, of which 2 gave electrons to the conduction band", "hydrogen_is": "H on metal", "hydrogen": [{"nearest_O_Å": 2.849, "its_metals": "In at 1.77 Å (4 O), Mg at 2.26 Å (4 O)", "Bader_charge_e": -0.47}], "trapped_electrons": {"of_the_highest_filled_level": "In with 3 O has 39% (and gains 0.61 e)"}, "from_the_chosen_site_Å": 0.36, "film's_change": {"furthest_move": "O by 1.09 Å", "move_over_0.5_Å": "2 O, 1 Mg and 1 In", "bonds_broken": "2 In–O and 1 Mg–O", "bonds_made": "1 In–O and 1 Mg–O"}, "trapped_electrons'_Kohn–Sham_level_eV": {"r²SCAN": -0.82, "HSE06": -1.39, "DD-PBE0": -2.44, "HISS": -1.96, "HSE06, relaxed": -1.37}, "formation_energy_eV": {"r²SCAN": 3.99, "HSE06": 3.8, "DD-PBE0": 3.81, "HISS": 4.01, "HSE06, relaxed": 3.81}}, {"charge": "−1", "starting_structures": "72, of which 5 trapped their charge elsewhere in the film and 3 went to another place or bonding", "hydrogen_is": "H on metal", "hydrogen": [{"nearest_O_Å": 2.822, "its_metals": "In at 1.76 Å (4 O), Mg at 2.12 Å (4 O)", "Bader_charge_e": -0.49}], "trapped_electrons": {"of_the_highest_filled_level": "In with 3 O has 41% (and gains 1.10 e)"}, "from_the_chosen_site_Å": 0.42, "film's_change": {"furthest_move": "O by 1.33 Å", "move_over_0.5_Å": "3 O, 1 Mg and 1 In", "bonds_broken": "1 In–O and 1 Mg–O", "bonds_made": "2 In–O and 2 Mg–O"}, "atoms_within_3.5_Å_xyz": "H 0.00 0.00 0.00; In -0.95 1.28 0.73; Mg -0.73 -1.96 -0.31; O -0.07 -1.68 -2.27; In 2.67 0.84 -0.48; O -2.42 0.38 1.81; O 2.66 0.27 1.60; O -1.02 -2.45 1.66; O -2.58 -1.78 -0.47; O -2.37 1.99 -0.71; O -0.03 1.83 2.65; Ga 1.51 0.86 2.87", "H's_wavenumbers_cm⁻¹": [1665, 687, 475], "trapped_electrons'_Kohn–Sham_level_eV": {"r²SCAN": -0.45, "HSE06": -0.97, "DD-PBE0": -1.97, "HISS": -1.41, "HSE06, relaxed": -1.01}, "formation_energy_eV": {"r²SCAN": 3.81, "HSE06": 3.41, "DD-PBE0": 2.94, "HISS": 3.31, "HSE06, relaxed": 3.38}, "of_which_the_images'_correction_in_r²SCAN_eV": 0.12, "to_add_for_a_free_energy_eV": {"for its O, against 0.2 bar of O₂": {"100 °C": -0.38}, "for its H, against 0.05 bar of H₂": {"100 °C": 0.29}, "note": "Those two gases can't be in equilibrium together. In H₂, water sets a far lower potential for O, which wasn't calculated."}}], "level_(+1/−1)_from_the_conduction_edge_eV": {"r²SCAN": 0.07, "HSE06": -0.12, "DD-PBE0": -0.6, "HISS": -0.42, "HSE06, relaxed": -0.15}, "that_level_with_the_lower_forms_one_hop_away_eV": {"r²SCAN": 0.46, "HSE06": 0.3, "DD-PBE0": -0.19, "HISS": -0.05, "HSE06, relaxed": 0.27}, "stable_charge_at_the_conduction_edge,_before_any_hop": {"r²SCAN": "+1", "HSE06": "−1", "DD-PBE0": "−1", "HISS": "−1", "HSE06, relaxed": "−1"}, "those_methods_agree_on_it": false, "formation_energy_of_this_site's_vacancy_with_no_H,_before_any_settling_elsewhere,_by_charge_eV": {"+2": {"r²SCAN": 5.37, "HSE06": 5.52, "DD-PBE0": 6.51, "HISS": 6.47, "HSE06, relaxed": 5.57}, "0": {"r²SCAN": 3.49, "HSE06": 3.29, "DD-PBE0": 3.35, "HISS": 3.64, "HSE06, relaxed": 3.3}}, "energy_of_filling_it_from_H₂,_for_each_H,_with_electrons_at_the_conduction_edge_eV": {"from charge 0 to +1": {"r²SCAN": 0.18, "HSE06": 0.35, "DD-PBE0": 0.78, "HISS": 0.52, "HSE06, relaxed": 0.39}, "from charge +2 to +1": {"r²SCAN": -1.7, "HSE06": -1.87, "DD-PBE0": -2.38, "HISS": -2.31, "HSE06, relaxed": -1.89}}, "notes": ["In HSE06 and relaxed HSE06, the other charge is the stable one after that hop."], "note_on_the_runs": "A run of rough relaxations has up to four, with the time of all and the steps of the longest.", "run_times": ["rough r²SCAN relaxations of a search, in our DFT code, 47 runs (154 atoms): 64 to 2,198 s each on 4 vCPUs (AMD EPYC, Intel Xeon).", "relaxations with a learned potential, and not DFT, 2 runs (154 atoms): 6 s each on one shared H100.", "r²SCAN relaxation and single point, in our DFT code, 4 runs (154 atoms): 307 to 650 s each on 8 vCPUs (Intel Xeon).", "single points in HSE06, DD-PBE0, HISS, with the search for lower states, in our DFT code, 2 runs (154 atoms): 39 s each on one H100.", "HSE06 relaxation and single point, in our DFT code, 2 runs (154 atoms): 22 to 24 s each on one H100.", "r²SCAN force constants by finite differences, in our DFT code, 3 runs (154 atoms): 158 to 256 s each on 8 vCPUs (AMD EPYC, Intel Xeon).", "single points in HSE06, DD-PBE0, HISS, with the search for lower states, in our DFT code, 2 runs (154 atoms): 1,694 to 2,140 s each on 16 vCPUs (AMD EPYC, Intel Xeon).", "HSE06 relaxation and single point, in our DFT code, 2 runs (154 atoms): 446 to 1,128 s each on 16 vCPUs (AMD EPYC).", "the molecule O₂ in each method, in our DFT code (2 atoms): 476 s on 8 vCPUs (Intel Xeon).", "the molecule H₂ in each method, in our DFT code (2 atoms): 104 s on 8 vCPUs (AMD EPYC).", "single points in r²SCAN, HSE06, DD-PBE0, HISS, with the search for lower states, in our DFT code (154 atoms): 106 s on one H100.", "single points in HSE06, with the search for lower states, in our DFT code (154 atoms): 34 s on one H100."]}